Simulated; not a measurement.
{"title": "SiHCl(g) → SiHCl*, at two neighbouring top atoms (bare Si and bare Si) on otherwise H-covered 4H-SiC(0001)", "sort": "addition to dangling bonds", "process": "epitaxy on 4H-SiC from the vapour, or its doping, pretreatment or contamination", "equation": "SiHCl(g) → SiHCl*", "surface": "H-covered 4H-SiC(0001): the face that ends in Si. Each dangling bond bears H, except at the reacting site. The site is two neighbouring top atoms (Si and Si), which are bare. What it costs to uncover a site isn't counted. In the equation, * marks a group on the surface.", "molecules": ["chlorosilylene"], "series": [{"series": "addition to dangling bonds, as the reaction changes (crystal: 4H-SiC; face: (0001); cover of the other sites: H; at two neighbouring top atoms (bare Si and bare Si))", "what_changes": "the reaction", "here": "SiHCl(g) → SiHCl*"}, {"series": "addition to dangling bonds, as the face changes (reaction: SiHCl(g) → SiHCl*; crystal: 4H-SiC; cover of the other sites: H)", "what_changes": "the face", "here": "(0001), at two neighbouring top atoms (bare Si and bare Si)"}], "method": {"slab": "The slab has 8 atomic layers, and was built at the bulk's r²SCAN+rVV10 lattice constants. Its lowest two layers are held, as is the underside's ending of H. The top's reconstruction and cover were chosen, and weren't tested against others. For this record DFT relaxed all but the 36 held atoms of the slab's 118 (Si₄₈C₄₈H₂₂), in a periodic cell of 10.65 by 10.65 Å at 120° (0.98 nm²) that is 27.5 Å high.", "dft": "Plane-wave PAW DFT in our DFT code, with a cutoff of 510 eV (around which the plane waves fade out), a 2×2 mesh of k-points shifted from Γ by 0.5 and 0.5 of a step, Gaussian smearing of 0.02 eV and a dipole correction. Each gas is one molecule in a box, at the same cutoff. Structures were converged on r²SCAN+rVV10's own forces, to 0.03 eV/Å unless a doubt says otherwise, by our optimiser, in which a learned potential only chooses the next point. Each energy is then a single point with a search for lower electronic states, magnetic ones included. The values in HSE06-D3(BJ), rev-vdW-DF2, RPBE and ωB97M-V are such single points on r²SCAN+rVV10's structures, and not those methods' own minima or saddles. RPBE has no dispersion term, so can put a state that dispersion binds, as it does a large adsorbed molecule, far too high.", "search": "Paths were searched with the potential PET-MAD (PET-MAD-S 1.6, learned from r²SCAN without spin), with D3(BJ) added. From 1 choice of reacting atoms it relaxed 80 poses with the bonds half made, tried to climb from 2 of them to saddles, and drove the bonds from 10 other starts, and found 10 paths, repeats included. One of the lowest paths was then tried in DFT. A lower path, or another reaction altogether, may exist. Any barrier between the gas and the path's start wasn't searched for in DFT.", "zero_point_terms": "They are harmonic, from the vibrations of 15 atoms at and around the reacting bonds, with all the others held. Each is for r²SCAN+rVV10's own states, and needn't suit a method whose value is between others.", "warnings": "The optimiser's points go through the program's interface for dynamics, which can warn of a trajectory's energy whenever the search jumps to an unrelated structure. A real change of electronic state at a given structure shows against its single point, and is then listed as a doubt."}, "known_errors": ["This sort of step missed our check against measurements. Against the measured activation energy of acetylene's sticking on Si(001), with zero-point terms added and the lowest of our mechanisms, r²SCAN+rVV10 was 0.50 eV too low (311% of its size). On the same structures the error was 0.48 eV (302%) in HSE06-D3(BJ), 0.41 eV (255%) in rev-vdW-DF2, 0.01 eV (6%) in RPBE. An apparent activation energy of sticking is only a rough measure of the saddle's energy from the gas.", "In 94 random steps of this kind, a second search with two to four times the tries found a path more than 0.1 eV lower, or one with no barrier, in 6, where barriers averaged 1.0 eV. Six slower ones hadn't ended, and neither search can find a mechanism that wasn't among its routes.", "On our structures, mostly of non-metals, VASP's single points repeated 133 of r²SCAN+rVV10's barriers to 0.008 eV on average (1% of their mean size), and 159 reaction energies to 0.012 eV (1%). A finer k-mesh moved such values by under 0.01 eV on average (under 1%), and by 0.17 eV at most.", "Energies are electronic ones, extrapolated to no smearing, with no zero-point, thermal or entropy terms and no spin–orbit coupling. They hold for this slab and coverage, and the slab's size wasn't varied for this case."], "doubts": ["Some of these results are doubtful; see the notes after them."], "reacting_bonds": {"site_and_mechanism": "the Si atom bridges the two sites", "bonds_to_form": ["Si119–Si5", "Si119–Si1"]}, "outcome": "No barrier was found along this path. DFT followed it downhill to the reacted state. It starts 0.49 eV below the reactants apart, with the gas's nearest atom 3.4 Å from one of the surface's.", "values": [{"quantity": "barrier from the path's start to its end", "definition": "No saddle was found, in r²SCAN+rVV10. The other methods didn't test that.", "eV": {"r²SCAN+rVV10": 0.0}}, {"quantity": "reaction energy", "definition": "The energy of the path's end less that of the reactants apart. It's negative where the step releases energy. The product is the minimum in which this path ends, and may not be the lowest.", "eV": {"r²SCAN+rVV10": -3.82, "HSE06-D3(BJ)": -4.16, "rev-vdW-DF2": -3.67, "RPBE": -3.1, "ωB97M-V": -3.91}, "agreement": "The slab's 4 methods with dispersion agree on the sign, and span 0.49 eV, or 13% of r²SCAN+rVV10's value. RPBE, without dispersion, has the same sign as r²SCAN+rVV10.", "zero_point_term_to_add_eV": {"r²SCAN+rVV10": 0.12}}], "states": {"about": "All of these are r²SCAN+rVV10's, unless a key names another method. An atom's number is its place in the cell, and a bonded neighbour is any atom within about 1.3 times the sum of the covalent radii, which at a saddle can be a mere contact. Energies count from the surface before the step, with any arriving gas far away. Stiff vibrations are the harmonic ones above 1300 cm⁻¹, of the atoms around the reacting bonds alone. Bader's charges are left out where their basins were doubtful, and on a slab with covalent bonds between like atoms, where their signs can mislead. Löwdin's are on another scale, and are too positive by the electrons that their orbitals miss, as their mean shows. Atoms' moments are Hirshfeld's. A slab's gap and edges are those of the whole thin slab at its k-points, surface states and underside included, so they aren't the material's own. Those points omit Γ, so they can overstate even the slab's gap, and serve only to compare states. Where a molecule has no bound empty level, its LUMO is a state of its box. The dipole is the whole cell's, and is positive where its positive end is on top.", "in_order": [{"state": "the surface before the step", "is": "a minimum", "bonded_neighbours_Å": {"Si1": "C23 1.88, C15 1.88, C13 1.88", "Si5": "C19 1.88, C15 1.88, C18 1.88"}, "loewdin_charges_e": {"Si1": 0.81, "Si5": 0.81, "mean of all atoms": 0.04}, "moments_muB": {"cell": -2.0, "Si1": -0.61, "Si5": -0.61, "C15": -0.11}, "gap_eV": {"r²SCAN+rVV10": 1.67, "HSE06-D3(BJ)": 2.09}, "band_edges_from_the_vacuum_eV": {"r²SCAN+rVV10": {"highest_filled": -5.28, "lowest_empty": -3.61}, "HSE06-D3(BJ)": {"highest_filled": -5.52, "lowest_empty": -3.43}}, "dipole_e_Å": -1.01}, {"state": "the arriving gas", "is": "a molecule of SiHCl", "stiff_vibrations_per_cm": [2000], "bonded_neighbours_Å": {"Si119": "H121 1.53, Cl120 2.08"}, "loewdin_charges_e": {"Si119": 0.46, "mean of all atoms": 0.06}, "homo_lumo_gap_eV": {"r²SCAN+rVV10": 2.43, "HSE06-D3(BJ)": 3.25}}, {"state": "the path's start", "is": "no minimum, but the point from which DFT's free relaxation began, as the potential's search placed it", "energy_eV": -0.49, "lengths_Å": {"Si119–Si5": 3.8, "Si119–Si1": 4.16}}, {"state": "the path's end", "is": "a minimum", "energy_eV": -3.82, "lengths_Å": {"Si119–Si5": 2.45, "Si119–Si1": 2.46}, "stiff_vibrations_per_cm": [2261], "bonded_neighbours_Å": {"Si1": "C15 1.88, C13 1.89, C23 1.91, Si119 2.46", "Si5": "C15 1.88, C18 1.89, C19 1.91, Si119 2.45", "Si119": "H121 1.47, Cl120 2.07, Si5 2.45, Si1 2.46"}, "loewdin_charges_e": {"Si1": 0.81, "Si5": 0.81, "Si119": 0.42, "mean of all atoms": 0.04}, "gap_eV": {"r²SCAN+rVV10": 3.01, "HSE06-D3(BJ)": 3.63}, "dipole_e_Å": -1.1}]}, "structures": {"about": "Positions in Å of the reacting groups and the atoms that hold them, with the vacuum along +z. The slab is periodic in its plane, so two bonded atoms may be printed a cell apart. The minima and saddles are r²SCAN+rVV10's.", "the path's start": "Si1 1.78 -0.01 15.25; Si5 1.78 3.08 15.28; C13 3.56 0.00 14.65; C15 0.89 1.54 14.67; C18 3.56 3.07 14.66; C19 0.89 4.62 14.65; C23 0.89 -1.55 14.64; Si119 1.93 1.96 18.91; Cl120 3.43 2.24 20.33; H121 0.79 2.24 19.88", "the path's end": "Si1 1.79 0.08 15.28; Si5 1.79 2.99 15.28; C13 3.56 0.01 14.62; C15 0.85 1.54 14.55; C18 3.56 3.07 14.62; C19 0.90 4.58 14.69; C23 0.90 -1.51 14.70; Si119 1.81 1.54 17.26; Cl120 3.12 1.55 18.86; H121 0.51 1.54 17.95"}, "notes_on_the_results": {"doubts": ["The total spin changes between the reactants apart and the path's start. The crossing between the spin states wasn't calculated, and may lie higher or slow the step.", "The program warned of the electronic state or energy of the surface before the step (changed order).", "The program warned of the electronic state or energy of the path's start (changed order)."]}, "run_times": ["relaxations with the learned potential PET-MAD and D3(BJ) (118 atoms): 30 s on 8 vCPUs (Intel Xeon).", "r²SCAN+rVV10 relaxation in our DFT code, with the learned potential PET-MAD choosing the steps, 5 runs (118 atoms): 122 to 403 s each on 16 vCPUs (AMD EPYC, Intel Xeon).", "r²SCAN+rVV10 single point in our DFT code, with a search for lower electronic states, 7 runs (118 to 121 atoms): 111 to 338 s each on 16 vCPUs (AMD EPYC, Intel Xeon).", "search for the step's paths with the learned potential PET-MAD and D3(BJ) (121 atoms): 880 s on 16 vCPUs (Intel Xeon).", "r²SCAN+rVV10 relaxation of a molecule in our DFT code, with the learned potential PET-MAD choosing the steps (3 atoms): 22 s on 8 vCPUs (Intel Xeon).", "r²SCAN+rVV10 single point of a molecule in our DFT code, with a search for lower electronic states (3 atoms): 26 s on 8 vCPUs (AMD EPYC).", "r²SCAN+rVV10 search for saddles and their ends in our DFT code, with the learned potential PET-MAD choosing the steps (121 atoms): 505 s on 16 vCPUs (AMD EPYC).", "rev-vdW-DF2 single point of a molecule in our DFT code, with a search for lower electronic states (3 atoms): 26 s on 8 vCPUs (AMD EPYC).", "RPBE single point of a molecule in our DFT code, with a search for lower electronic states (3 atoms): 14 s on 8 vCPUs (AMD EPYC).", "HSE06-D3(BJ) single point of a molecule in our DFT code, with a search for lower electronic states (3 atoms): 21 s on 8 vCPUs (AMD EPYC).", "ωB97M-V single point of a molecule in our DFT code, with a search for lower electronic states (3 atoms): 48 s on 8 vCPUs (AMD EPYC).", "rev-vdW-DF2 single point in our DFT code, with a search for lower electronic states, 2 runs (118 to 121 atoms): 43 to 90 s each on 16 vCPUs (AMD EPYC).", "RPBE single point in our DFT code, with a search for lower electronic states, 2 runs (118 to 121 atoms): 86 to 125 s each on 16 vCPUs (AMD EPYC, Intel Xeon).", "HSE06-D3(BJ) single point in our DFT code, with a search for lower electronic states, 2 runs (118 to 121 atoms): 232 to 277 s each on 16 vCPUs (AMD EPYC).", "ωB97M-V single point in our DFT code, with a search for lower electronic states, 2 runs (118 to 121 atoms): 1,296 to 1,418 s each on 16 vCPUs (AMD EPYC, Intel Xeon).", "r²SCAN+rVV10 force constants by finite differences in our DFT code, 2 runs (118 to 121 atoms): 1,525 to 1,753 s each on 16 vCPUs (AMD EPYC, Intel Xeon).", "r²SCAN+rVV10 force constants by finite differences in our DFT code (3 atoms): 46 s on 8 vCPUs (AMD EPYC)."]}